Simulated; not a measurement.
{"material": "amorphous Sb₅₀As₁₉S₃₁", "nominal_atomic_percent": {"As": 19.0, "S": 31.0, "Sb": 50.0}, "how_its_cells_were_made": "A learned potential (a NEP) cooled 6 melts of about 100 atoms (starting temperature 1200 K) at 0.7 K/ps, under 0.3 GPa, and another, PET-MAD, annealed them. VASP, in r²SCAN+rVV10 without spin, then relaxed each glass's atoms and volume at 0 K. The melts were cooled under a load, which was chosen to bring six trial glasses near their measured densities. So fast a quench leaves more disorder than a real glass has, and the composition may really crystallise or unmix.", "cell": "Number 5 of 6. One cell's values scatter about the glass's.", "atoms_in_the_cell": {"As": 19, "S": 30, "Sb": 49}, "structure": {"method": "A learned potential's quench, last relaxed in r²SCAN+rVV10 by our DFT code.", "cubic_cell_side_angstrom": 14.062, "positions_angstrom": {"As": [[4.7, 2.21, 4.2], [5.04, 13.2, 2.25], [1.75, 1.37, 10.88], [2.51, 9.31, 7.7], [12.89, 3.56, 8.78], [1.84, 1.45, 6.9], [7.63, 11.9, 13.32], [11.63, 8.56, 2.52], [2.11, 11.1, 6.05], [1.56, 0.65, 2.57], [12.44, 4.34, 11.06], [8.13, 10.47, 11.31], [7.05, 3.87, 6.44], [2.7, 9.59, 4.12], [7.36, 12.02, 9.61], [9.07, 4.65, 7.49], [9.43, 10.96, 0.7], [2.81, 1.56, 0.61], [3.52, 0.02, 3.99]], "S": [[8.4, 8.44, 8.03], [3.95, 4.91, 13.38], [13.94, 8.18, 5.02], [13.02, 1.72, 4.52], [11.08, 10.83, 9.02], [7.28, 4.48, 2.26], [12.94, 1.63, 13.35], [6.15, 10.47, 0.23], [4.9, 9.88, 4.1], [8.41, 7.43, 0.79], [13.41, 6.78, 13.69], [12.35, 5.18, 5.37], [1.92, 7.2, 1.98], [0.44, 7.25, 10.12], [7.81, 7.13, 4.51], [3.82, 6.81, 10.28], [4.96, 7.07, 6.45], [4.62, 13.18, 12.19], [9.7, 1.32, 0.43], [6.4, 4.12, 10.45], [0.43, 3.88, 1.73], [9.63, 14.01, 7.58], [10.32, 13.56, 11.59], [10.8, 4.65, 0.54], [5.18, 7.31, 1.37], [7.32, 1.08, 12.46], [9.91, 3.32, 3.82], [9.14, 6.12, 11.16], [0.21, 12.61, 8.67], [11.62, 7.12, 8.33]], "Sb": [[0.35, 9.66, 9.3], [0.97, 2.84, 13.04], [0.48, 12.35, 12.58], [4.41, 12.35, 6.51], [13.38, 10.39, 1.79], [2.14, 6.48, 12.06], [8.37, 0.82, 3.23], [2.38, 7.46, 5.74], [1.03, 2.87, 4.0], [9.83, 3.75, 10.67], [11.71, 2.47, 1.37], [10.94, 12.77, 3.98], [6.06, 5.43, 4.38], [3.0, 13.05, 14.02], [6.76, 1.27, 5.66], [10.45, 8.53, 0.09], [13.46, 0.22, 6.84], [13.74, 12.32, 4.74], [6.27, 9.15, 6.18], [4.94, 10.3, 8.55], [8.69, 0.39, 9.93], [1.49, 3.21, 8.98], [13.81, 9.35, 13.2], [8.56, 3.15, 13.28], [9.58, 7.06, 6.37], [11.53, 12.54, 1.16], [2.61, 9.14, 13.28], [13.7, 6.23, 2.01], [7.47, 10.03, 2.31], [12.03, 7.0, 10.78], [9.49, 5.56, 2.58], [5.65, 8.08, 11.37], [13.52, 0.02, 10.5], [13.53, 5.83, 7.44], [5.0, 1.6, 11.78], [9.19, 11.59, 7.64], [5.53, 1.09, 8.93], [2.38, 10.89, 10.98], [5.95, 1.67, 1.84], [11.07, 3.18, 5.97], [12.77, 9.97, 6.19], [3.02, 13.78, 8.55], [10.34, 9.96, 4.43], [5.08, 3.85, 8.42], [6.31, 6.14, 13.54], [3.63, 5.44, 1.72], [7.03, 12.42, 3.87], [10.71, 11.18, 11.38], [7.28, 6.44, 9.5]]}}, "density": {"method": "The volume that VASP's r²SCAN+rVV10 gave after the learned potential's quench.", "known_error": "It was about 4% under the measured density in 32 chalcogenide glasses and films.", "g_per_cm3": 4.99}, "thermal_conductivity": {"method": "Calculated by the harmonic theory of Allen and Feldman, in r²SCAN+rVV10 without spin, by our plane-wave PAW DFT code. That relaxed the cell's atoms again at its volume, to 0.003 eV/Å, and found its force constants by perturbation theory, at 300 eV and Γ. They were interpolated to 4×4×4 wavevectors, with the long-ranged forces of the Born charges. A mode's diffusivity sums its couplings to the others by the heat flux, and we gave that sum's delta function a Gaussian's standard deviation of 0.44 meV, which is four spacings of the lower half of the modes. The modes have Bose–Einstein statistics, and the structure is frozen at every temperature. Anharmonicity, the long free paths of sound waves, any electrons' heat and a film's interfaces are left out.", "known_error": "It usually reads low, and it failed its check on changes. For about 35 chalcogenide glasses and films at room temperature, it gave a median of about 0.75 of the measured value, and 0.6 to 1.15 for eight in ten. Most bulk selenides read about 0.7, as did Ge₂Sb₂Te₅, the best-measured film, while one laboratory's films and two Te-rich glasses mostly read high. It followed the changes among bulk Ge–Ga–Se glasses, but among like tellurides it did worse than assuming none. Other temperatures are unchecked, and many such glasses soften or crystallise below 600 K.", "at_300_k_w_per_m_k": 0.177, "along_x_y_and_z_at_300_k_w_per_m_k": [0.193, 0.165, 0.173], "by_temperature_w_per_m_k": {"100 K": 0.155, "150 K": 0.167, "200 K": 0.173, "250 K": 0.175, "300 K": 0.177, "400 K": 0.179, "500 K": 0.179, "600 K": 0.18}}, "dielectric_response": {"method": "Perturbation theory in r²SCAN+rVV10 by our DFT code, on one shifted k-point, with the ions' part from the harmonic modes at Γ. One soft mode can dominate that part in a cell.", "known_error": "These weren't checked against measurements, and defect levels in a quenched cell's gap can inflate them. In 99 chalcogenide cells the electronic constant was a median 6% above that of a method in VASP, and the static one 9%. In this cell, the program warned that the k-points may be too few for this response.", "electronic_dielectric_constant": 16.3, "static_dielectric_constant": 32.5, "mean_born_charges_e": {"As": -0.55, "S": -2.68, "Sb": 1.85}}, "run_times": ["r²SCAN+rVV10 relaxation, perturbation theory with a field and Allen–Feldman sums in our DFT code (98 atoms): 745 s on 16 vCPUs (AMD EPYC)."]}